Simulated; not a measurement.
{"material": "amorphous SiO₂/largely crystalline HfO₂ with an oxide layer of Bi", "family": "dipole layers between amorphous silica and largely crystalline hafnia", "design": {"dopant": "Bi", "codopant": null, "share": 50}, "added_cations_1e14_per_cm2": {"Bi": 7.26}, "method": "Learned potentials made this structure. NEP89 quenched the two films, and PET-MAD relaxed them, and then, with every mass set to 25 u, melted the middle of the stack at 5000 K, held it at 3200 K for 4.5 ps, cooled it to 1400 K in 9 ps and then to 100 K, and relaxed it. r²SCAN at 500 eV (PAW, Γ point, dipole correction) then relaxed it for up to 12 steps, towards 0.12 eV/Å. Atoms tagged 0 stayed where the potentials put them, and those tagged 2 moved as one body. The undoped stacks' and crystalline oxides' values were calculated beforehand in the DFT code, with the same PAW files. A threshold shift is the vacuum step of a blank, which is the same stack with a layer of HfO₂, less this stack's.", "check_against_measurements": "This method missed its check: for six elements, differences between mean shifts were 0.32 V off, where 0.25 was allowed and predicting no change gives 0.44. That supports a large change's direction, and not its size. The other quantities are unchecked. No measured shift was compared for Bi.", "limits": "There is no silicon channel, gate metal or fixed charge, and the layer was put at the interface by hand. The potentials have no explicit long-range electrostatics. PET-MAD's energies favour large dipoles more than r²SCAN's do, so it probably exaggerates differences between layers. The slab's free faces can set its gap. The melt's height is fixed by an assumed volume for each oxide, which the added thickness mostly repeats.", "note": "This is one small glass. Its step scatters from glass to glass by 0.6 to 1.2 V, depending on the layer, so only the mean of many is a prediction. A state's shares are as the DFT code divides it among the atoms, and another division would give other shares.", "zero_of_the_shifts": "The blank only adds HfO₂ to HfO₂, which should shift nothing, yet its vacuum step lies 0.26 ± 0.05 V from that of the stack with no layer, for an unknown cause. So the zero of these shifts is unsure by about that much, and those from the blank were mostly more negative than the measured ones.", "threshold_shift_of_all_cells_V": {"mean": -0.673, "standard_error": 0.064, "cells": 128, "mean_from_the_stack_with_no_layer": -0.408}, "r2SCAN": {"vacuum_step_hafnia_less_silica_eV": -1.441, "slab_gap_eV": 3.539, "highest_filled_state_shares": {"O": 0.95, "Si": 0.03, "Hf": 0.02, "Bi": 0.01}, "lowest_empty_state_shares": {"O": 0.45, "Si": 0.01, "Hf": 0.1, "Bi": 0.45}, "threshold_shift_V": 0.046, "largest_force_left_eV_per_angstrom": 0.109, "dopants": {"Bi": {"effective_coordination_number": 3.89, "oxygen_bond_angstrom": 2.212, "share_of_its_oxygens_on_Si": 0.24, "share_of_its_oxygens_on_Hf": 0.76}}, "Si_O_Si_bridges": 45, "oxygens_on_one_Si": 7, "O_O_bonds": 0}, "structure_from_the_learned_potentials": {"cell_angstrom": [10.5, 10.5, 29.0], "elements": "O O Si O Si O O O O O Si Si O O O O O O O Si O O Si O O O O O Si O O O O Si O Si O Si O O Si O O O Si O O O Si O Si Si Si Si Si O O O O O O O O O Si Si Si Si O Si O Si O O O Hf O O O O O O O Hf Hf O O O O O Hf Hf O O O O O O Hf Hf O O Hf O Hf O O Hf Hf O Hf Hf O O Hf O Hf O O Hf O O O O O O Hf O Hf O O Hf O O O Hf O Hf Hf O O Hf Hf O Bi O O Bi Bi O O O Bi O Bi Bi Bi O O O Bi O O O", "tags": "11101100100001111100010011001010101110101001101101000000001100000111111121221212111222211121221111211111122112211222122221212222112211121122211211111111111111111111", "positions_angstrom": [[1.979, 4.736, 13.401], [10.204, 3.917, 9.012], [2.14, 0.578, 9.261], [2.556, 7.418, 8.48], [1.876, 4.924, 11.711], [5.457, 5.481, 18.406], [2.048, 0.667, 7.652], [3.734, 3.728, 5.719], [1.62, 9.577, 9.618], [0.396, 8.59, 7.435], [4.088, 7.032, 8.129], [5.14, 9.681, 6.6], [4.251, 5.845, 7.042], [2.858, 0.934, 12.56], [6.416, 8.918, 10.013], [7.439, 3.685, 12.151], [0.039, 7.483, 9.687], [6.93, 8.644, 12.619], [7.866, 5.01, 7.33], [4.957, 4.532, 6.403], [5.914, 10.472, 7.802], [8.275, 10.492, 9.049], [1.022, 4.642, 8.293], [4.654, 8.32, 7.339], [6.865, 1.589, 10.487], [5.626, 6.138, 14.521], [7.579, 8.41, 7.631], [7.849, 2.363, 8.069], [0.186, 2.904, 10.18], [9.134, 9.117, 5.558], [0.83, 3.586, 11.517], [1.551, 3.405, 7.381], [7.18, 4.302, 9.674], [1.189, 8.236, 8.783], [5.062, 10.255, 11.852], [10.108, 6.89, 11.142], [3.498, 5.273, 11.503], [7.139, 3.821, 8.149], [6.173, 5.818, 11.526], [9.204, 5.132, 5.187], [4.12, 1.024, 11.55], [6.347, 9.361, 5.525], [3.873, 10.435, 5.927], [1.903, 4.972, 9.586], [5.731, 8.85, 11.511], [7.524, 7.031, 5.444], [4.561, 7.75, 11.652], [1.161, 1.703, 9.795], [2.306, 0.413, 6.069], [3.564, 0.892, 10.019], [7.704, 5.474, 5.781], [7.001, 9.549, 8.625], [0.225, 5.644, 5.574], [2.143, 3.384, 5.839], [7.676, 8.526, 6.005], [5.615, 3.677, 7.62], [6.231, 4.824, 5.375], [2.024, 1.841, 5.336], [4.826, 6.489, 9.438], [9.304, 2.061, 10.459], [0.423, 7.21, 5.118], [0.58, 5.734, 7.168], [1.295, 9.807, 5.403], [1.266, 4.502, 5.01], [0.193, 8.676, 5.843], [4.678, 6.241, 11.039], [7.46, 4.947, 11.106], [8.115, 1.556, 9.464], [8.83, 5.831, 11.121], [6.703, 2.213, 12.004], [4.094, 0.902, 15.018], [2.708, 0.742, 14.172], [9.058, 6.917, 22.155], [9.43, 9.748, 14.239], [7.309, 9.67, 23.929], [5.561, 8.381, 23.549], [0.941, 6.296, 16.022], [2.063, 4.397, 21.966], [1.245, 3.224, 17.02], [3.813, 1.987, 23.988], [0.276, 5.627, 20.373], [7.501, 5.438, 20.131], [1.76, 0.738, 18.174], [9.065, 3.138, 23.554], [0.31, 0.553, 22.455], [5.567, 4.389, 21.969], [0.314, 1.987, 23.982], [0.454, 3.159, 19.617], [7.407, 8.485, 15.98], [9.361, 5.657, 18.192], [9.059, 8.382, 23.548], [0.261, 7.106, 17.879], [3.806, 9.671, 23.923], [7.31, 7.23, 23.976], [3.434, 4.254, 15.938], [0.668, 8.594, 19.251], [3.836, 0.511, 20.374], [2.042, 6.142, 18.514], [7.31, 5.798, 22.449], [9.186, 9.65, 19.801], [7.309, 10.493, 20.224], [0.231, 0.418, 20.372], [7.368, 6.588, 18.44], [8.643, 2.945, 18.342], [1.993, 4.565, 19.837], [3.808, 7.232, 23.975], [3.81, 4.427, 23.921], [2.031, 10.05, 19.777], [0.101, 1.883, 17.999], [0.306, 9.673, 23.92], [3.809, 5.8, 22.449], [5.052, 5.374, 16.261], [5.063, 0.029, 17.912], [7.315, 1.985, 23.99], [3.811, 0.553, 22.461], [0.312, 4.428, 23.917], [1.449, 4.53, 15.268], [5.564, 9.64, 21.971], [2.061, 6.92, 22.151], [5.565, 3.136, 23.556], [2.063, 1.668, 22.167], [9.754, 1.4, 16.004], [5.56, 6.914, 22.159], [10.36, 8.56, 16.434], [2.058, 9.643, 21.965], [9.063, 4.392, 21.966], [2.064, 3.139, 23.551], [5.564, 1.664, 22.174], [3.977, 6.931, 18.8], [7.2, 5.744, 16.567], [9.061, 1.668, 22.17], [7.312, 0.55, 22.462], [3.41, 3.3, 19.049], [10.046, 3.924, 14.81], [3.787, 5.549, 20.364], [2.06, 8.384, 23.545], [5.943, 7.931, 19.096], [5.401, 9.808, 19.736], [0.31, 5.802, 22.444], [7.315, 4.426, 23.924], [9.055, 9.643, 21.969], [9.279, 4.382, 19.766], [8.852, 9.981, 16.234], [0.311, 7.232, 23.971], [0.66, 8.2, 14.412], [4.201, 7.063, 16.833], [9.306, 0.191, 18.111], [5.389, 9.846, 15.976], [7.596, 2.801, 16.413], [7.114, 0.655, 16.158], [0.943, 6.26, 11.763], [9.742, 8.04, 12.225], [5.437, 3.711, 19.586], [5.052, 2.295, 12.011], [7.544, 6.795, 14.661], [10.22, 2.088, 13.973], [3.326, 2.292, 17.034], [7.433, 1.275, 13.1], [1.76, 1.99, 14.672], [2.018, 9.81, 14.493], [8.6, 9.931, 12.257], [3.52, 8.66, 19.585], [5.665, 3.261, 17.188], [8.718, 8.057, 18.677]]}, "structure_after_r2SCAN": {"cell_angstrom": [10.5, 10.5, 29.0], "elements": "O O Si O Si O O O O O Si Si O O O O O O O Si O O Si O O O O O Si O O O O Si O Si O Si O O Si O O O Si O O O Si O Si Si Si Si Si O O O O O O O O O Si Si Si Si O Si O Si O O O Hf O O O O O O O Hf Hf O O O O O Hf Hf O O O O O O Hf Hf O O Hf O Hf O O Hf Hf O Hf Hf O O Hf O Hf O O Hf O O O O O O Hf O Hf O O Hf O O O Hf O Hf Hf O O Hf Hf O Bi O O Bi Bi O O O Bi O Bi Bi Bi O O O Bi O O O", "tags": "11101100100001111100010011001010101110101001101101000000001100000111111121221212111222211121221111211111122112211222122221212222112211121122211211111111111111111111", "positions_angstrom": [[1.907, 4.794, 13.27], [10.199, 3.907, 8.974], [2.115, 0.576, 9.247], [2.556, 7.418, 8.48], [1.842, 4.971, 11.581], [5.18, 5.7, 18.061], [2.048, 0.667, 7.652], [3.734, 3.728, 5.719], [1.632, 9.568, 9.627], [0.396, 8.59, 7.435], [4.088, 7.032, 8.129], [5.14, 9.681, 6.6], [4.251, 5.845, 7.042], [2.712, 1.044, 12.382], [6.382, 8.952, 10.007], [7.382, 3.693, 12.12], [-0.006, 7.491, 9.626], [6.836, 8.726, 12.584], [7.866, 5.01, 7.33], [4.957, 4.532, 6.403], [5.914, 10.472, 7.802], [8.275, 10.488, 9.051], [1.022, 4.642, 8.293], [4.654, 8.32, 7.339], [6.804, 1.595, 10.429], [5.403, 6.333, 14.168], [7.579, 8.41, 7.631], [7.849, 2.363, 8.069], [0.139, 2.886, 10.148], [9.134, 9.117, 5.558], [0.781, 3.61, 11.45], [1.551, 3.405, 7.381], [7.138, 4.302, 9.666], [1.189, 8.236, 8.783], [4.938, 10.294, 11.814], [10.057, 6.904, 11.077], [3.49, 5.292, 11.442], [7.139, 3.821, 8.149], [6.183, 5.879, 11.505], [9.204, 5.132, 5.187], [4.044, 1.09, 11.467], [6.347, 9.361, 5.525], [3.873, 10.435, 5.927], [1.88, 4.987, 9.602], [5.639, 8.904, 11.475], [7.524, 7.031, 5.444], [4.496, 7.784, 11.608], [1.089, 1.662, 9.779], [2.306, 0.413, 6.069], [3.554, 0.953, 9.921], [7.704, 5.474, 5.781], [7.001, 9.549, 8.625], [0.225, 5.644, 5.574], [2.143, 3.384, 5.839], [7.676, 8.526, 6.005], [5.615, 3.677, 7.62], [6.231, 4.824, 5.375], [2.024, 1.841, 5.336], [4.854, 6.511, 9.426], [9.245, 2.079, 10.457], [0.423, 7.21, 5.118], [0.58, 5.734, 7.168], [1.295, 9.807, 5.403], [1.266, 4.502, 5.01], [0.193, 8.676, 5.843], [4.671, 6.27, 11.024], [7.435, 4.961, 11.082], [8.081, 1.552, 9.448], [8.82, 5.802, 11.072], [6.632, 2.233, 11.939], [4.035, 1.211, 14.732], [2.6, 0.918, 14.006], [8.767, 7.168, 21.777], [9.445, 9.966, 13.987], [7.017, 9.921, 23.551], [5.27, 8.632, 23.171], [0.672, 6.535, 15.74], [1.772, 4.648, 21.587], [0.996, 3.463, 16.798], [3.521, 2.238, 23.61], [-0.009, 5.896, 19.979], [7.222, 5.686, 19.772], [1.499, 0.938, 17.82], [8.774, 3.389, 23.175], [0.019, 0.804, 22.076], [5.275, 4.64, 21.59], [0.023, 2.238, 23.604], [0.171, 3.405, 19.321], [7.269, 8.674, 15.612], [9.069, 5.866, 17.823], [8.768, 8.633, 23.169], [-0.022, 7.33, 17.633], [3.515, 9.922, 23.545], [7.019, 7.48, 23.598], [3.19, 4.46, 15.733], [0.369, 8.82, 18.996], [3.558, 0.751, 20.002], [1.777, 6.386, 18.159], [7.019, 6.049, 22.071], [8.914, 9.872, 19.457], [7.027, 10.734, 19.861], [-0.058, 0.698, 19.982], [7.097, 6.816, 18.076], [8.374, 3.153, 18.02], [1.723, 4.804, 19.462], [3.516, 7.482, 23.597], [3.519, 4.678, 23.543], [1.761, 10.275, 19.427], [-0.157, 2.08, 17.744], [0.015, 9.924, 23.542], [3.518, 6.051, 22.071], [4.815, 5.59, 15.9], [4.81, 0.266, 17.552], [7.023, 2.236, 23.612], [3.52, 0.804, 22.083], [0.021, 4.679, 23.538], [1.214, 4.739, 15.084], [5.273, 9.891, 21.592], [1.77, 7.171, 21.773], [5.274, 3.386, 23.178], [1.772, 1.918, 21.789], [9.525, 1.639, 15.719], [5.269, 7.165, 21.781], [10.224, 8.821, 16.204], [1.767, 9.894, 21.587], [8.772, 4.643, 21.588], [1.772, 3.39, 23.173], [5.272, 1.915, 21.796], [3.713, 7.167, 18.421], [6.933, 5.948, 16.232], [8.77, 1.919, 21.791], [7.021, 0.801, 22.084], [3.16, 3.525, 18.748], [9.853, 4.136, 14.515], [3.489, 5.822, 19.996], [1.768, 8.634, 23.166], [5.671, 8.172, 18.707], [5.128, 10.043, 19.36], [0.018, 6.053, 22.065], [7.024, 4.677, 23.546], [8.763, 9.894, 21.59], [9.0, 4.613, 19.408], [8.671, 10.187, 15.909], [0.02, 7.483, 23.593], [0.646, 8.392, 14.264], [3.939, 7.271, 16.453], [9.045, 0.401, 17.782], [5.197, 10.066, 15.631], [7.364, 2.987, 16.088], [6.922, 0.84, 15.88], [0.917, 6.324, 11.673], [9.612, 8.059, 12.12], [5.202, 3.908, 19.205], [4.99, 2.342, 11.936], [7.35, 6.966, 14.299], [10.078, 2.29, 13.704], [3.096, 2.479, 16.753], [7.364, 1.276, 13.004], [1.59, 2.102, 14.505], [2.09, 9.948, 14.457], [8.526, 9.975, 12.077], [3.242, 8.902, 19.186], [5.43, 3.457, 16.876], [8.46, 8.272, 18.336]]}, "run_times": ["melt and quench of 2 cells with the learned potential PET-MAD, 64 runs (164 atoms): 2,056 to 6,137 s each on 4 vCPUs (AMD EPYC, Intel Xeon).", "r²SCAN relaxation, 128 runs (164 atoms): 102 to 1,683 s each on 16 vCPUs (AMD EPYC, Intel Xeon).", "HSE06 single point, 4 runs (164 atoms): 392 to 1,036 s each on 16 vCPUs (AMD EPYC, Intel Xeon)."]}